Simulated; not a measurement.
{"formula": "SnP2", "space_group": "Cmmm", "property": "electric field gradients and quadrupole couplings", "method": {"name": "r²SCAN", "program": "dft", "known_error": "In our tests on 74 crystals, 83 quadrupole couplings of various elements lay typically 10% from the measured ones, and within 25% four times in five, though small ones can be far off."}, "notes": ["The gradients are for atoms at rest. Vzz is the tensor's principal value of largest size.", "Spin–orbit coupling is left out, which can move the gradients at and beside Sn. In our tests it moved some heavy elements' by next to nothing, and Bi's in Bi₂Se₃ by over half."], "caution": "Some of these results are doubtful; see the notes after them.", "values": {"sites": {"Sn": {"Vzz_1e21_V_per_m2": -12.1, "asymmetry": 0.17}, "P": {"Vzz_1e21_V_per_m2": -4.15, "asymmetry": 0.93, "Vzz_axis": "along c"}}}, "structure": {"cell": {"a": 3.21, "b": 9.979, "c": 4.42}, "sites": [["Sn", "2a", 0, 0, 0], ["P", "4j", 0, 0.1781, 0.5]], "relaxed_in": "r²SCAN", "starting_structure": "a calculated one from the Alexandria database"}, "ground_state": {"method": "r²SCAN", "program": "dft", "energy_above_hull_meV_per_atom": 80, "magnetic_order": "none"}, "notes_on_the_results": {"notes": ["By Löwdin's projections, P's p orbital along the axis of Vzz holds 1.33 electrons, and the two across it 1.05 each on average. These counts move charge from anions to cations, so they compare only between sites with like neighbours, and to about 0.03 electron. In our tests such counts followed large changes of a gradient, but not always those of about 10%.", "At Sn, a coarser mesh of k-points may change the gradient by up to a quarter, or by 0.04 × 10²¹ V/m² where it is small.", "Where the asymmetry is near 1, Vzz's sign and axis say little.", "The remaining notes are on the crystal's structure and ground state.", "The crystal lies 80 meV per atom above another structure of this formula, one built by analogy with a form of SiP₂, in space group Pa-3."]}, "run_times": {"this_property": ["r²SCAN single point with electric field gradients (3 atoms, 13,824 k-points): 21 s on 16 vCPUs (Intel Xeon).", "r²SCAN single point with electric field gradients (3 atoms, 5,616 k-points): 28 s on 4 vCPUs (Intel Xeon).", "r²SCAN single point (3 atoms, 3,000 k-points): 21 s on 4 vCPUs (Intel Xeon).", "Together these used 8.9 vCPU-minutes."]}}